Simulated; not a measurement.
{"formula": "Na2Co3Cl8", "space_group": "R-3m", "property": "refractive index and optical absorption", "method": {"name": "r²SCAN+U by independent particles, moved to HSE06's gap, without excitons, local fields, phonons or spin–orbit coupling", "program": "dft", "known_error": "We have no test on magnets, and in our tests on 54 other crystals with direct gaps over 1.2 eV, it missed the refractive index measured below the gap by 3% on average."}, "notes": ["In a magnet one shift for all transitions is crude, and those within an ion's own shell, which colour many such crystals, are missing.", "The onsets share the error of HSE06's gap. In our tests on 44 magnetic insulators of 3d metals, HSE06 missed the measured gap, mostly an edge of absorption, by 0.7 eV on average, and was usually too wide.", "The remaining notes are on the crystal's structure and ground state.", "In our tests on five chlorides and bromides, the gap in r²SCAN with a U was up to 1.5 eV too narrow.", "r²SCAN+U can choose the wrong magnetic order, or give one to a crystal that really has none."], "values": {"refractive_index_at_long_wavelengths": 1.74, "electronic_permittivity": 3.04, "refractive_index_at_589_nm": 1.77, "refractive_index_at_589_nm_by_polarisation": {"across c": 1.78, "along c": 1.75}, "birefringence_at_long_wavelengths": 0.025, "birefringence_at_589_nm": 0.027, "abbe_number": 37, "onset_of_direct_absorption_at_1_per_μm_eV": 4.6, "onset_above_band_gap_eV": 0.28, "onset_of_direct_absorption_at_10_per_μm_eV": 5.31, "direct_absorption_at_589_nm_per_μm": 0, "efficiency_of_an_ideal_solar_cell_0.5_μm_thick_by_direct_absorption_percent": 0.0}, "structure": {"cell": {"a": 7.257, "c": 19.284}, "sites": [["Na", "6c", 0, 0, 0.3411], ["Co", "9d", 0.5, 0, 0.5], ["Cl", "6c", 0, 0, 0.0978], ["Cl", "18h", 0.1588, 0.8412, 0.237]], "relaxed_in": "r²SCAN+U (U = 2.3 eV on Co)", "starting_structure": "a guess, made by putting other elements into another crystal's structure, and relaxing or resizing it with learned potentials"}, "ground_state": {"method": "r²SCAN+U", "program": "dft", "energy_above_hull_meV_per_atom": 12, "magnetic_order": "antiferromagnetic"}, "notes_on_the_results": {"notes": ["Every transition is moved up by 1.08 eV, which makes the least direct gap 4.32 eV, as in HSE06. That is also its band gap.", "The transition across r²SCAN+U's least direct gap is forbidden or nearly so: its Kane energy 2|p|²/m is under 0.01 eV. The first transition at that point whose mean Kane energy is 1 eV or more lies 2.37 eV higher.", "The polarisations' onsets lie close together: their spread, from where one reaches 1 per μm to where all do, is 0.07 eV.", "Up to 11 eV, the mean ε₂, smoothed by 0.1 eV, has peaks of 1.2 at 5.8 eV and 1.6 at 7.2 eV."]}, "run_times": {"this_property": ["HSE06 single point with band energies (26 atoms, 16 k-points, bands at 3 k-points, spin-polarised): 3.3 min on 16 vCPUs (Intel Xeon).", "r²SCAN+U single point with independent-particle optics (26 atoms, 75 k-points, 264 bands, k·p interpolation between the k-points, spin-polarised): 2.3 min on 16 vCPUs (Intel Xeon).", "r²SCAN+U single point with independent-particle optics (26 atoms, 75 k-points, 1 k-point for the optics, 80 empty bands, spin-polarised): 77 s on 16 vCPUs (Intel Xeon).", "Together these used 1.8 vCPU-hours."]}}